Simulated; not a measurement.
{"formula": "MgSb4Se7", "space_group": "C2/m", "property": "effective masses", "method": {"name": "r²SCAN+rVV10 without spin–orbit coupling or phonons, as the bare bands' conductivity masses, averaged over each edge's carriers at 300 K", "program": "The DFT code and BoltzTraP2 26.3.1", "known_error": "In our tests against HSE06 with spin–orbit coupling, r²SCAN's mean masses were 8% off for the electrons of 12 semiconductors and 13% off for the holes of nine, which were mostly too light."}, "notes": ["A carrier's mass is the harmonic mean over directions.", "The distance to the next band is the least at one k-point, among the states within 0.1 eV of the edge.", "Spin–orbit coupling on its heavy atoms can change the masses markedly.", "Coordinates of k are in the reciprocal axes of the conventional cell.", "The remaining notes are on the crystal's structure and ground state.", "Without spin–orbit coupling, a narrow gap in r²SCAN+rVV10 of a compound of Sb, Te, Hg or Tl can be too wide as well as too narrow.", "With spin–orbit coupling a gap in r²SCAN+rVV10 is usually too narrow, so it needn't be nearer the real one than the gap without."], "structure": {"cell": {"a": 13.326, "b": 4.019, "c": 12.478, "beta": 105.13}, "sites": [["Mg", "2a", 0, 0, 0], ["Sb", "4i", 0.1251, 0, 0.4384], ["Sb", "4i", 0.3304, 0, 0.155], ["Se", "2d", 0, 0.5, 0.5], ["Se", "4i", 0.0262, 0, 0.7974], ["Se", "4i", 0.2599, 0, 0.6401], ["Se", "4i", 0.3503, 0, 0.9516]], "relaxed_in": "r²SCAN+rVV10", "starting_structure": "a calculated one, made by putting other elements into a structure from the Materials Project or the Crystallography Open Database and relaxing it with the learned potential PET-OMat"}, "values": {"electron_mass_mₑ": 0.18, "electron_masses_by_direction_mₑ": {"along b": 0.12, "at 3° from a": 0.17, "at 3° from the normal to the ab plane": 0.39}, "electron_density_of_states_mass_mₑ": 0.18, "effective_density_of_conduction_states_at_300_K_per_cm3": 1.9e+18, "conduction_bottom_at": "zone-boundary point k = (1, 0, 0)", "distance_to_the_next_conduction_band_eV": 0.32, "hole_mass_mₑ": 0.46, "hole_masses_by_direction_mₑ": {"along b": 0.27, "at 3° from a": 0.62, "at 3° from the normal to the ab plane": 0.8}, "hole_density_of_states_mass_mₑ": 0.61, "effective_density_of_valence_states_at_300_K_per_cm3": 1.2e+19, "valence_top_at": "zone-boundary point k = (1, 0, 0)", "distance_to_the_next_valence_band_eV": 0.57}, "ground_state": {"method": "r²SCAN+rVV10", "program": "dft", "energy_above_hull_meV_per_atom": 13, "magnetic_order": "none"}, "run_times": {"this_property": ["r²SCAN+rVV10 single point with band energies, 6 runs (12 atoms, 80 k-points): from 11 s (bands at 50 k-points) to 24 s (bands at 320 k-points) on 16 vCPUs (AMD EPYC), summing to 1.9 min.", "BoltzTraP2, band interpolation and Boltzmann transport (12 atoms, 5 bands, 832 irreducible k-points): 32 s on 4 vCPUs (AMD EPYC).", "Together these used 33 vCPU-minutes."]}}